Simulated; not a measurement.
{"formula": "Ba21Al40", "space_group": "P31m", "property": "orbital make-up of the electronic states", "method": {"name": "r²SCAN, with Löwdin's projections of the states", "program": "our DFT code", "known_error": "In our tests on 61 crystals, our DFT code and VASP agreed within 0.05 eV on a centre and 1 point on a share nine times in ten, but another choice of orbitals often changes a share by 10 to 60% of itself, and typically moves a centre by 0.1 eV, or by 0.3 for an early metal's d and 0.7 for a metal's p."}, "notes": ["Our DFT code projects the states on free atoms' orbitals, made orthogonal by Löwdin's method, and our own script averages over energy, so counts and shares are approximate.", "A shell's centre is the mean energy of the middle 80% of its filled states, over all its element's atoms, and its marks are the means around their 10% and 90% points. Its count includes its share of the bonds, so a formally empty shell has one too.", "Energies are from the Fermi level, and states are counted down to −17 eV. A shell may have gaps between its marks, so its centre is a mean and needn't be a level. Weight in a distant band can pull a mark far out, and the centre too.", "Densities of states are of both spins, and are converged to about 5%, except beside narrow peaks and in dips. Those at the Fermi level are averaged over about 0.1 eV, so beside a steep edge they take in its tail.", "The rest of the states lies in shells that aren't named, such as most elements' outer s, or in no orbital, as between the atoms. Most metals' empty p shells aren't projected on, so their neighbours' counts and shares take in part of that weight.", "The empty d shell of Ba is projected on for the shares, and not for the counts.", "The d shell of Ba is wide enough to take in part of the neighbours' states, so its weight at the Fermi level can be too high.", "These states are calculated without spin–orbit coupling, which would split Ba 5p."], "values": {"filled_shells": {"Ba 5p": {"electrons_per_atom": 5.9, "centre_eV": -14.01, "lower_mark_eV": -14.7, "upper_mark_eV": -13.3}, "Al 3p": {"electrons_per_atom": 2.6, "centre_eV": -2.39, "lower_mark_eV": -6.9, "upper_mark_eV": -0.6}}, "states_at_the_fermi_level_per_eV_per_atom": 0.39, "mean_states_per_eV_per_atom_in_ranges_from_the_fermi_level": {"−1.5 to 0 eV": 0.57, "−0.3 to 0 eV": 0.31, "0 to 0.3 eV": 0.38, "0 to 1.5 eV": 0.49}, "shares_at_the_fermi_level_percent": {"Al 3p": 47, "Ba 5d": 39, "the rest": 14}, "states_at_the_fermi_level_per_eV_per_atom_of_its_element": {"Ba 5d": 0.44, "Al 3p": 0.28}}, "structure": {"cell": {"a": 10.588, "c": 17.35}, "sites": [["Ba", "1a", 0, 0, 0], ["Ba", "1a", 0, 0, 0.2161], ["Ba", "2b", "1/3", "2/3", 0.0012], ["Ba", "2b", "1/3", "2/3", 0.2173], ["Ba", "3c", 0.3218, 0, 0.7153], ["Ba", "3c", 0.328, 0, 0.3214], ["Ba", "3c", 0.3326, 0, 0.93], ["Ba", "3c", 0.6647, 0, 0.4299], ["Ba", "3c", 0.6717, 0, 0.642], ["Al", "1a", 0, 0, 0.4263], ["Al", "1a", 0, 0, 0.6278], ["Al", "1a", 0, 0, 0.7907], ["Al", "2b", "1/3", "2/3", 0.4207], ["Al", "2b", "1/3", "2/3", 0.6701], ["Al", "3c", 0.1979, 0, 0.5289], ["Al", "3c", 0.4905, 0, 0.1102], ["Al", "3c", 0.6654, 0, 0.2238], ["Al", "3c", 0.6718, 0, 0.9956], ["Al", "3c", 0.754, 0, 0.8455], ["Al", "6d", 0.1548, 0.3333, 0.112], ["Al", "6d", 0.1652, 0.5017, 0.5382], ["Al", "6d", 0.1865, 0.6652, 0.8111]], "relaxed_in": "r²SCAN", "starting_structure": "a measured one from the Crystallography Open Database"}, "ground_state": {"method": "r²SCAN", "program": "our DFT code", "energy_above_hull_meV_per_atom": 0, "magnetic_order": "none"}, "notes_on_the_results": {"notes": ["Within 1.5 eV of the Fermi level the density of states, per eV and atom and averaged over about 0.1 eV, is highest (0.88) at −1.25 eV. It stays above half of that from −2.23 to −0.53 eV, which reaches beyond those 1.5 eV. Within 1.5 eV of the Fermi level it is lowest (0.29) at −0.15 eV."]}, "run_times": {"this_property": ["Our DFT code, r²SCAN single point with density of states, 2 runs (61 atoms, 48 k-points, 196-point k-mesh for the density of states): 7.2 to 7.7 min each on 16 vCPUs (AMD EPYC).", "Of these, the runs added for the analysis of the shells (methods run: r²SCAN) used 2.0 vCPU-hours.", "Of these, the runs added for the analysis of the Fermi level (methods run: r²SCAN) used 1.9 vCPU-hours.", "A calculation may also rest on runs that weren't added for it."]}}